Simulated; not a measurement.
{"formula": "Ca2ZnO3", "space_group": "Cmc2_1", "property": "point defect", "of": {"defect": "Ca vacancy"}, "method": {"name": "r²SCAN supercell at one k-point, searched from several starting structures in PBEsol, corrected for its size, and set against HSE06's band edges", "program": "VASP 6.6.1, with our DFT code for the band edges and the permittivity, and pydefect 0.10.1 for the correction"}, "notes": ["Charges from +2 to −2 were calculated, in a supercell of 72 atoms whose images lie 9.7 Å apart. There, at one mean-value k-point, away from Γ, VASP relaxed 37 defect structures with PBEsol, and then, with r²SCAN, the best at each charge that the defect held. A relaxation stops, often at its first step in the second functional, once it is predicted to gain under 4 meV more in the first or 8 meV in the second, and that gain is counted. One that runs out of steps may have up to 50 meV left. The size correction (after Kumagai and Oba) uses a static permittivity of 7.1 to 13.7 by axis.", "Only the nearest neighbours are listed, so longer bonds may be left out.", "The remaining notes are on the crystal's structure and ground state.", "The gap in r²SCAN is typically 20 to 30% too narrow, by our tests."], "caution": "Some of these results are doubtful; see the notes after them.", "structure": {"cell": {"a": 11.246, "b": 6.483, "c": 4.83}, "sites": [["Ca", "8b", 0.1601, 0.1772, 0], ["Zn", "4a", 0, 0.3382, 0.4701], ["O", "4a", 0, 0.3683, 0.051], ["O", "8b", 0.1536, 0.1766, 0.5095]], "relaxed_in": "r²SCAN", "starting_structure": "a calculated one from the Alexandria database"}, "values": {"stable_charges": null, "transition_levels": null, "formation_energy_with_fermi_level_at_valence_band_top_eV": null, "formation_energy_with_fermi_level_in_mid_gap_eV": null}, "ground_state": {"method": "r²SCAN", "program": "our DFT code", "energy_above_hull_meV_per_atom": 100, "magnetic_order": "none"}, "notes_on_the_results": {"notes": ["The band edges are HSE06's, by our DFT code, 4.1 eV apart. Aligned by the mean electrostatic potential, HSE06's valence-band top lies 0.79 eV below r²SCAN's, and its conduction-band bottom 0.32 eV above r²SCAN's, whose gap is 2.96 eV with the supercell's settings. Unless it is said below, a deep level stays put while those edges move, so its depth changes by that edge's shift.", "The defect's levels aren't settled, since at a charge of 0 the whole cell rearranged. Started from the same rearrangement, the perfect supercell gains nothing that matters in PBEsol, so the rearrangement is the defect's own, and reaches too far for this cell.", "The study goes on without counting those runs of the defect, so none of the numbers below is settled. That leaves no calculated state at a charge of 0, though one there may be stable. It may lie far lower, so any formation energy below may be far too high, and any charge beyond those that were calculated is a guess. As the Fermi level rises through the gap, the defect's charge goes from +2 to −1, then −2. (+2/−1) isn't settled: at a charge of +1, no state was found that holds its electron, but with a calculated band mass of 0.42 free-electron masses that would be bound too tightly for a hydrogen-like model. The charge of +2 may not be stable at all, since the state at a charge of 0 may lie lower. (−1/−2) lies 1.90 eV above the valence-band top and 2.17 eV below the conduction-band bottom: its hole traps itself on a single O (one with 1 Ca and 2 Zn neighbours). That comes from the closed shell's own orbital, counted from the band edge, which avoids the self-interaction that spreads such a carrier. This level moves with that edge, so HSE06's shift is no part of its depth.", "At a charge of −2, its 5 nearest O (at first 2.20 to 2.46 Å away) move by up to 0.4 Å outwards. At a charge of +2, one O atom nearby moves 2.3 Å, into the empty site, and then has 2 O at 1.47 to 1.51 Å. At a charge of −1 the defect has the trapped hole. 60% of its orbital is on one O, with 13% on another O and 11% on one Zn nearby. The first O's 2 bonds to Zn, of 1.89 to 1.96 Å, lengthen by 0.03 Å, and its bond to Ca, of 2.14 Å, lengthens by 0.15 Å. The O moves 0.26 Å relative to those neighbours.", "Formation energy, not settled: 1.52 eV with the Fermi level in mid-gap (2.13 eV at the valence-band top and −2.55 eV at the conduction-band bottom), under the conditions of growth that favour the defect most, with a chemical potential, counted from the element at 0 K, of −5.34 eV for Ca, in equilibrium with O₂ gas at 1000 K and 1 bar and solid CaO from the Materials Project. Under the conditions that favour it least, it costs 2.17 eV more. Where the energy is below zero, the defect would form until it had moved the Fermi level. These energies put the crystal 100 meV per atom above its competing phases of other formulas, so it is taken as level with them, which narrows the chemical potentials' range or fixes them.", "At a charge of −1 the defect can capture an electron from the conduction-band bottom, which frees 2.17 eV. Its luminescence isn't settled, since its levels aren't, so these numbers are only for information. The atoms then move, by 10.6 amu^½ Å in mass-weighted distance, and give 0.91 eV to phonons, so the emission peaks at 1.26 eV. Of that relaxation, 0.39 eV is the correction for the cell's size, mostly for the ions' polarisation beyond it. The motion and its forces are only those within the cell. By the forces that set off that motion, the phonons' mean energy is 56 meV, and so the Huang–Rhys factor is 16. That makes the band 0.53 eV wide at half its height in the cold, and 0.59 eV at 300 K. The two states' parabolas cross 0.44 eV up, which is the classical barrier to capture without light. Any error in HSE06's gap passes into these energies.", "At a charge of +2 and 0 at least one starting structure didn't settle, or rearranged the whole cell, and is left out. At a charge of 0 or above, the vacancy's holes can bond the anions around it in many ways. So further starting structures brought those anions together, or moved one towards the empty site. The most promising new structures, if any, were also relaxed in r²SCAN, and count where it finds them clearly lower. A still lower one isn't ruled out.", "These further numbers aren't settled. A state at a charge of +1 isn't counted, since this method can't put a further, loosely held hole on the same footing as the trapped first one. A state at a charge of 0 isn't counted, since the whole cell rearranged. If they are counted, then by r²SCAN's own states, at +2, +1, 0, −1 and −2, without the trapped one, (+2/+1) lies 0.37 eV above the valence-band top, (+1/0) lies 0.46 eV above the valence-band top and (0/−1) lies 1.11 eV above the valence-band top. A carrier in a wide orbital is counted from its band edge there, and moves with it from r²SCAN to HSE06. The energy of so spread a hole depends on the cell. At its one k-point, the perfect crystal's highest filled level lies 0.00 eV below the valence-band top.", "Another form of this crystal is 2 meV per atom lower, so this one may be unstable to a distortion that this supercell can't hold."], "on_the_method": {"known_error": "This sort of defect wasn't checked systematically, but donors' levels deeper than 0.1 eV were 0.4 eV from measured ones on average, and anion vacancies' 0.6 eV; formation energies were 0.5 eV off for Schottky and Frenkel pairs, nearly all in halides, and a like calculation of neutral oxygen vacancies was 0.8 eV off."}}, "run_times": {"this_property": ["Our DFT code, r²SCAN single point (12 atoms, 48 k-points): 9 s on 4 vCPUs (AMD EPYC).", "Our DFT code, HSE06 single point with band energies (12 atoms, 48 k-points, bands at 1 k-point): 50 s on 16 vCPUs (AMD EPYC).", "Our DFT code, r²SCAN single point with band energies (12 atoms, 150 k-points, bands at 4 k-points): 14 s on 4 vCPUs (AMD EPYC).", "Our DFT code, r²SCAN DFPT Γ-point phonons, permittivity and Born charges with their ground state (12 atoms, 48 k-points, further k-points of its own for the field's response): 32 s on 16 vCPUs (AMD EPYC).", "pydefect, finite-size charge corrections, 35 runs: 2 to 6 s each on 4 vCPUs (AMD EPYC), summing to 1.8 min.", "Its runs, timed or not, include those on the perfect crystal, and any on an element, but not those behind its hull of competing phases."]}}